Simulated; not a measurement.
{"series": "Core levels after adsorption of SiMe3Cl on monoclinic HfO₂(001)", "what_changes": "how the surface is ended", "about": "These values are gathered from the members' own records, and the series may have further members that aren't given here. A pair of members is compared in the methods that have both. The methods disagree on it if two put it in opposite orders, each by more than any stated margin, and it's otherwise too close to tell if one is within that margin. Signs are counted likewise. A percentage is null where the mean size is within the margin. Agreement between methods doesn't show that they're right.", "quantities": [{"quantity": "Si 2p3/2 binding energy from the clean face's vacuum level, in eV", "methods_and_checks": ["Plane-wave PAW DFT in VASP 6.6.1, as the difference of total energies with and without a core hole, corrected on a surface for the hole's periodic images. Each functional takes the same structure, which r²SCAN+rVV10 in our DFT code relaxed, mostly from a learned potential's proposal. Each element's binding energies are tied to one measured line, so the functionals' agreement on their size shows little, and it's their changes between members that test them. The runs have a frozen core, and on our test molecules r²SCAN's 2p shifts of Al, Si, P and S were on average 6 to 7% larger than all-electron PySCF's, by up to 0.6 eV, and some metals' were off by as large a share or more. A small shift whose initial- and final-state parts nearly cancel can be off by a larger one. A member with unlike atoms of an element gives the sort that its note names. Unless the quantity names an element, that atom can be of another element from one member to the next, as the one that binds comes first. Outside metals each face has its own zero, its vacuum level, so a change of binding energy between faces includes that of their potentials, and spectra wouldn't show it as it stands. Members can differ in their site and coverage, and their own records have the known errors."], "members": [{"member": "bare monoclinic HfO₂(001)", "note": "2p3/2 of Si in SiMe3Cl, bonded to 3 C and Cl; its sort is unchecked against measurements", "r²SCAN": 107.5, "HSE06": 107.58, "PBEsol": 107.42}, {"member": "fluorinated monoclinic HfO₂(001), with 7.6 bridging F per nm²", "note": "2p3/2 of Si in SiMe3Cl, bonded to 3 C and Cl; its sort is unchecked against measurements", "r²SCAN": 107.16, "HSE06": 107.22, "PBEsol": 107.07}], "agreement": {"margin": 0.1, "all methods": {"on_each_member's_sign": {"agree": 2, "disagree": 0}, "on_each_pair's_order": {"agree": 1, "disagree": 0}}, "HSE06 against r²SCAN": {"on_each_member's_sign": {"agree": 2, "disagree": 0}, "on_each_pair's_order": {"agree": 1, "disagree": 0}, "mean_difference": 0.07, "mean_absolute_difference_as_percent_of_the_mean_size": 0.1, "mean_absolute_difference_in_changes_between_members_as_percent_of_their_mean_size": 5.9}, "PBEsol against r²SCAN": {"on_each_member's_sign": {"agree": 2, "disagree": 0}, "on_each_pair's_order": {"agree": 1, "disagree": 0}, "mean_difference": -0.085, "mean_absolute_difference_as_percent_of_the_mean_size": 0.1, "mean_absolute_difference_in_changes_between_members_as_percent_of_their_mean_size": 2.9}}}, {"quantity": "shift from free SiMe3Cl's Si bonded to 3 C and Cl, in eV", "methods_and_checks": ["Plane-wave PAW DFT in VASP 6.6.1, as the difference of total energies with and without a core hole, corrected on a surface for the hole's periodic images. Each functional takes the same structure, which r²SCAN+rVV10 in our DFT code relaxed, mostly from a learned potential's proposal. Each element's binding energies are tied to one measured line, so the functionals' agreement on their size shows little, and it's their changes between members that test them. The runs have a frozen core, and on our test molecules r²SCAN's 2p shifts of Al, Si, P and S were on average 6 to 7% larger than all-electron PySCF's, by up to 0.6 eV, and some metals' were off by as large a share or more. A small shift whose initial- and final-state parts nearly cancel can be off by a larger one. A member with unlike atoms of an element gives the sort that its note names. Unless the quantity names an element, that atom can be of another element from one member to the next, as the one that binds comes first. Outside metals each face has its own zero, its vacuum level, so a change of binding energy between faces includes that of their potentials, and spectra wouldn't show it as it stands. Members can differ in their site and coverage, and their own records have the known errors."], "members": [{"member": "bare monoclinic HfO₂(001)", "note": "2p3/2 of Si in SiMe3Cl, bonded to 3 C and Cl; counted from free SiMe3Cl's Si bonded to 3 C and Cl; its sort is unchecked against measurements", "r²SCAN": 0.59, "HSE06": 0.63, "PBEsol": 0.52}, {"member": "fluorinated monoclinic HfO₂(001), with 7.6 bridging F per nm²", "note": "2p3/2 of Si in SiMe3Cl, bonded to 3 C and Cl; counted from free SiMe3Cl's Si bonded to 3 C and Cl; its sort is unchecked against measurements", "r²SCAN": 0.25, "HSE06": 0.27, "PBEsol": 0.17}], "agreement": {"margin": 0.1, "all methods": {"on_each_member's_sign": {"agree": 2, "disagree": 0}, "on_each_pair's_order": {"agree": 1, "disagree": 0}}, "HSE06 against r²SCAN": {"on_each_member's_sign": {"agree": 2, "disagree": 0}, "on_each_pair's_order": {"agree": 1, "disagree": 0}, "mean_difference": 0.03, "mean_absolute_difference_as_percent_of_the_mean_size": 7.1, "mean_absolute_difference_in_changes_between_members_as_percent_of_their_mean_size": 5.9}, "PBEsol against r²SCAN": {"on_each_member's_sign": {"agree": 2, "disagree": 0}, "on_each_pair's_order": {"agree": 1, "disagree": 0}, "mean_difference": -0.075, "mean_absolute_difference_as_percent_of_the_mean_size": 17.9, "mean_absolute_difference_in_changes_between_members_as_percent_of_their_mean_size": 2.9}}}, {"quantity": "Cl 2p3/2 binding energy from the clean face's vacuum level, in eV", "methods_and_checks": ["Plane-wave PAW DFT in VASP 6.6.1, as the difference of total energies with and without a core hole, corrected on a surface for the hole's periodic images. Each functional takes the same structure, which r²SCAN+rVV10 in our DFT code relaxed, mostly from a learned potential's proposal. Each element's binding energies are tied to one measured line, so the functionals' agreement on their size shows little, and it's their changes between members that test them. The runs have a frozen core, and on our test molecules r²SCAN's 2p shifts of Al, Si, P and S were on average 6 to 7% larger than all-electron PySCF's, by up to 0.6 eV, and some metals' were off by as large a share or more. A small shift whose initial- and final-state parts nearly cancel can be off by a larger one. A member with unlike atoms of an element gives the sort that its note names. Unless the quantity names an element, that atom can be of another element from one member to the next, as the one that binds comes first. Outside metals each face has its own zero, its vacuum level, so a change of binding energy between faces includes that of their potentials, and spectra wouldn't show it as it stands. Members can differ in their site and coverage, and their own records have the known errors."], "members": [{"member": "bare monoclinic HfO₂(001)", "note": "2p3/2 of Cl in SiMe3Cl, bonded to Si, and to Hf of the surface; its sort is unchecked against measurements", "r²SCAN": 206.33, "HSE06": 206.34, "PBEsol": 206.24}, {"member": "fluorinated monoclinic HfO₂(001), with 7.6 bridging F per nm²", "note": "2p3/2 of Cl in SiMe3Cl, bonded to Si, and to Hf of the surface; its sort is unchecked against measurements", "r²SCAN": 205.64, "HSE06": 205.65, "PBEsol": 205.57}], "agreement": {"margin": 0.1, "all methods": {"on_each_member's_sign": {"agree": 2, "disagree": 0}, "on_each_pair's_order": {"agree": 1, "disagree": 0}}, "HSE06 against r²SCAN": {"on_each_member's_sign": {"agree": 2, "disagree": 0}, "on_each_pair's_order": {"agree": 1, "disagree": 0}, "mean_difference": 0.01, "mean_absolute_difference_as_percent_of_the_mean_size": 0.0, "mean_absolute_difference_in_changes_between_members_as_percent_of_their_mean_size": 0.0}, "PBEsol against r²SCAN": {"on_each_member's_sign": {"agree": 2, "disagree": 0}, "on_each_pair's_order": {"agree": 1, "disagree": 0}, "mean_difference": -0.08, "mean_absolute_difference_as_percent_of_the_mean_size": 0.0, "mean_absolute_difference_in_changes_between_members_as_percent_of_their_mean_size": 2.9}}}, {"quantity": "shift from free SiMe3Cl's Cl bonded to Si, in eV", "methods_and_checks": ["Plane-wave PAW DFT in VASP 6.6.1, as the difference of total energies with and without a core hole, corrected on a surface for the hole's periodic images. Each functional takes the same structure, which r²SCAN+rVV10 in our DFT code relaxed, mostly from a learned potential's proposal. Each element's binding energies are tied to one measured line, so the functionals' agreement on their size shows little, and it's their changes between members that test them. The runs have a frozen core, and on our test molecules r²SCAN's 2p shifts of Al, Si, P and S were on average 6 to 7% larger than all-electron PySCF's, by up to 0.6 eV, and some metals' were off by as large a share or more. A small shift whose initial- and final-state parts nearly cancel can be off by a larger one. A member with unlike atoms of an element gives the sort that its note names. Unless the quantity names an element, that atom can be of another element from one member to the next, as the one that binds comes first. Outside metals each face has its own zero, its vacuum level, so a change of binding energy between faces includes that of their potentials, and spectra wouldn't show it as it stands. Members can differ in their site and coverage, and their own records have the known errors."], "members": [{"member": "bare monoclinic HfO₂(001)", "note": "2p3/2 of Cl in SiMe3Cl, bonded to Si, and to Hf of the surface; counted from free SiMe3Cl's Cl bonded to Si; its sort is unchecked against measurements", "r²SCAN": 1.01, "HSE06": 1.04, "PBEsol": 0.91}, {"member": "fluorinated monoclinic HfO₂(001), with 7.6 bridging F per nm²", "note": "2p3/2 of Cl in SiMe3Cl, bonded to Si, and to Hf of the surface; counted from free SiMe3Cl's Cl bonded to Si; its sort is unchecked against measurements", "r²SCAN": 0.32, "HSE06": 0.35, "PBEsol": 0.25}], "agreement": {"margin": 0.1, "all methods": {"on_each_member's_sign": {"agree": 2, "disagree": 0}, "on_each_pair's_order": {"agree": 1, "disagree": 0}}, "HSE06 against r²SCAN": {"on_each_member's_sign": {"agree": 2, "disagree": 0}, "on_each_pair's_order": {"agree": 1, "disagree": 0}, "mean_difference": 0.03, "mean_absolute_difference_as_percent_of_the_mean_size": 4.5, "mean_absolute_difference_in_changes_between_members_as_percent_of_their_mean_size": 0.0}, "PBEsol against r²SCAN": {"on_each_member's_sign": {"agree": 2, "disagree": 0}, "on_each_pair's_order": {"agree": 1, "disagree": 0}, "mean_difference": -0.085, "mean_absolute_difference_as_percent_of_the_mean_size": 12.8, "mean_absolute_difference_in_changes_between_members_as_percent_of_their_mean_size": 4.3}}}, {"quantity": "C 1s binding energy from the clean face's vacuum level, in eV", "methods_and_checks": ["Plane-wave PAW DFT in VASP 6.6.1, as the difference of total energies with and without a core hole, corrected on a surface for the hole's periodic images. Each functional takes the same structure, which r²SCAN+rVV10 in our DFT code relaxed, mostly from a learned potential's proposal. Each element's binding energies are tied to one measured line, so the functionals' agreement on their size shows little, and it's their changes between members that test them. The runs have a frozen core, and on our test molecules r²SCAN's 2p shifts of Al, Si, P and S were on average 6 to 7% larger than all-electron PySCF's, by up to 0.6 eV, and some metals' were off by as large a share or more. A small shift whose initial- and final-state parts nearly cancel can be off by a larger one. A member with unlike atoms of an element gives the sort that its note names. Unless the quantity names an element, that atom can be of another element from one member to the next, as the one that binds comes first. Outside metals each face has its own zero, its vacuum level, so a change of binding energy between faces includes that of their potentials, and spectra wouldn't show it as it stands. Members can differ in their site and coverage, and their own records have the known errors."], "members": [{"member": "bare monoclinic HfO₂(001)", "note": "1s of C in SiMe3Cl, bonded to 3 H and Si; its sort is unchecked against measurements", "r²SCAN": 290.37, "HSE06": 290.41, "PBEsol": 290.38}, {"member": "fluorinated monoclinic HfO₂(001), with 7.6 bridging F per nm²", "note": "1s of C in SiMe3Cl, bonded to 3 H and Si; its sort is unchecked against measurements", "r²SCAN": 289.96, "HSE06": 290.01, "PBEsol": 289.94}], "agreement": {"margin": 0.1, "all methods": {"on_each_member's_sign": {"agree": 2, "disagree": 0}, "on_each_pair's_order": {"agree": 1, "disagree": 0}}, "HSE06 against r²SCAN": {"on_each_member's_sign": {"agree": 2, "disagree": 0}, "on_each_pair's_order": {"agree": 1, "disagree": 0}, "mean_difference": 0.045, "mean_absolute_difference_as_percent_of_the_mean_size": 0.0, "mean_absolute_difference_in_changes_between_members_as_percent_of_their_mean_size": 2.4}, "PBEsol against r²SCAN": {"on_each_member's_sign": {"agree": 2, "disagree": 0}, "on_each_pair's_order": {"agree": 1, "disagree": 0}, "mean_difference": -0.005, "mean_absolute_difference_as_percent_of_the_mean_size": 0.0, "mean_absolute_difference_in_changes_between_members_as_percent_of_their_mean_size": 7.3}}}, {"quantity": "shift from free SiMe3Cl's C bonded to 3 H and Si, in eV", "methods_and_checks": ["Plane-wave PAW DFT in VASP 6.6.1, as the difference of total energies with and without a core hole, corrected on a surface for the hole's periodic images. Each functional takes the same structure, which r²SCAN+rVV10 in our DFT code relaxed, mostly from a learned potential's proposal. Each element's binding energies are tied to one measured line, so the functionals' agreement on their size shows little, and it's their changes between members that test them. The runs have a frozen core, and on our test molecules r²SCAN's 2p shifts of Al, Si, P and S were on average 6 to 7% larger than all-electron PySCF's, by up to 0.6 eV, and some metals' were off by as large a share or more. A small shift whose initial- and final-state parts nearly cancel can be off by a larger one. A member with unlike atoms of an element gives the sort that its note names. Unless the quantity names an element, that atom can be of another element from one member to the next, as the one that binds comes first. Outside metals each face has its own zero, its vacuum level, so a change of binding energy between faces includes that of their potentials, and spectra wouldn't show it as it stands. Members can differ in their site and coverage, and their own records have the known errors."], "members": [{"member": "bare monoclinic HfO₂(001)", "note": "1s of C in SiMe3Cl, bonded to 3 H and Si; counted from free SiMe3Cl's C bonded to 3 H and Si; its sort is unchecked against measurements", "r²SCAN": 0.22, "HSE06": 0.25, "PBEsol": 0.19}, {"member": "fluorinated monoclinic HfO₂(001), with 7.6 bridging F per nm²", "note": "1s of C in SiMe3Cl, bonded to 3 H and Si; counted from free SiMe3Cl's C bonded to 3 H and Si; its sort is unchecked against measurements", "r²SCAN": -0.18, "HSE06": -0.16, "PBEsol": -0.25}], "agreement": {"margin": 0.1, "all methods": {"on_each_member's_sign": {"agree": 2, "disagree": 0}, "on_each_pair's_order": {"agree": 1, "disagree": 0}}, "HSE06 against r²SCAN": {"on_each_member's_sign": {"agree": 2, "disagree": 0}, "on_each_pair's_order": {"agree": 1, "disagree": 0}, "mean_difference": 0.025, "mean_absolute_difference_as_percent_of_the_mean_size": 12.5, "mean_absolute_difference_in_changes_between_members_as_percent_of_their_mean_size": 2.5}, "PBEsol against r²SCAN": {"on_each_member's_sign": {"agree": 2, "disagree": 0}, "on_each_pair's_order": {"agree": 1, "disagree": 0}, "mean_difference": -0.05, "mean_absolute_difference_as_percent_of_the_mean_size": 25.0, "mean_absolute_difference_in_changes_between_members_as_percent_of_their_mean_size": 10.0}}}, {"quantity": "shift from the substrate's own line, of a surface atom that the species has changed, in eV", "methods_and_checks": ["Plane-wave PAW DFT in VASP 6.6.1, as the difference of total energies with and without a core hole, corrected on a surface for the hole's periodic images. Each functional takes the same structure, which r²SCAN+rVV10 in our DFT code relaxed, mostly from a learned potential's proposal. Each element's binding energies are tied to one measured line, so the functionals' agreement on their size shows little, and it's their changes between members that test them. The runs have a frozen core, and on our test molecules r²SCAN's 2p shifts of Al, Si, P and S were on average 6 to 7% larger than all-electron PySCF's, by up to 0.6 eV, and some metals' were off by as large a share or more. A small shift whose initial- and final-state parts nearly cancel can be off by a larger one. A member with unlike atoms of an element gives the sort that its note names. Unless the quantity names an element, that atom can be of another element from one member to the next, as the one that binds comes first. Outside metals each face has its own zero, its vacuum level, so a change of binding energy between faces includes that of their potentials, and spectra wouldn't show it as it stands. Members can differ in their site and coverage, and their own records have the known errors."], "members": [{"member": "bare monoclinic HfO₂(001)", "note": "4f7/2 of surface Hf bonded to 4 O, and to Cl of the species; its sort is unchecked against measurements", "r²SCAN": 0.26, "HSE06": 0.28, "PBEsol": 0.26}, {"member": "fluorinated monoclinic HfO₂(001), with 7.6 bridging F per nm²", "note": "4f7/2 of surface Hf bonded to 4 O and 2 F, and to Cl of the species; its sort is unchecked against measurements", "r²SCAN": 0.12, "HSE06": 0.12, "PBEsol": 0.11}], "agreement": {"margin": 0.1, "all methods": {"on_each_member's_sign": {"agree": 2, "disagree": 0}, "on_each_pair's_order": {"agree": 1, "disagree": 0}}, "HSE06 against r²SCAN": {"on_each_member's_sign": {"agree": 2, "disagree": 0}, "on_each_pair's_order": {"agree": 1, "disagree": 0}, "mean_difference": 0.01, "mean_absolute_difference_as_percent_of_the_mean_size": 5.3, "mean_absolute_difference_in_changes_between_members_as_percent_of_their_mean_size": 14.3}, "PBEsol against r²SCAN": {"on_each_member's_sign": {"agree": 2, "disagree": 0}, "on_each_pair's_order": {"agree": 1, "disagree": 0}, "mean_difference": -0.005, "mean_absolute_difference_as_percent_of_the_mean_size": 2.6, "mean_absolute_difference_in_changes_between_members_as_percent_of_their_mean_size": 7.1}}}]}